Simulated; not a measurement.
{"formula": "SrCa3Mg8", "space_group": "R3m", "property": "electric field gradients and quadrupole couplings", "method": {"name": "r²SCAN", "program": "dft", "known_error": "In our tests on 74 crystals, 83 quadrupole couplings of various elements lay typically 10% from the measured ones, and within 25% four times in five, though small ones can be far off."}, "notes": ["The gradients are for atoms at rest. Vzz is the tensor's principal value of largest size. A coupling is the size of eQVzz/h, for the isotope's tabulated quadrupole moment Q (Stone, IAEA, INDC(NDS)-0833, 2021). A site's number counts its element's sites in the structure's order."], "caution": "Some of these results are doubtful; see the notes after them.", "structure": {"cell": {"a": 6.272, "c": 30.747}, "sites": [["Sr", "3a", 0, 0, 0], ["Ca", "3a", 0, 0, 0.1258], ["Ca", "3a", 0, 0, 0.4996], ["Ca", "3a", 0, 0, 0.6236], ["Mg", "3a", 0, 0, 0.3121], ["Mg", "3a", 0, 0, 0.8124], ["Mg", "9b", 0.1663, 0.8337, 0.3968], ["Mg", "9b", 0.1674, 0.8326, 0.8946]], "relaxed_in": "r²SCAN", "starting_structure": "a calculated one from the Alexandria database"}, "values": {"sites": {"Sr": {"Vzz_1e21_V_per_m2": -0.35, "asymmetry": 0.0, "isotope": "87Sr", "quadrupole_coupling_size_MHz": 2.61, "highest_NQR_line_MHz": 0.435}, "Ca1": {"Vzz_1e21_V_per_m2": null}, "Ca2": {"Vzz_1e21_V_per_m2": 0.12, "asymmetry": 0.0, "isotope": "43Ca", "quadrupole_coupling_size_MHz": 0.121, "highest_NQR_line_MHz": 0.026}, "Ca3": {"Vzz_1e21_V_per_m2": null}, "Mg1": {"Vzz_1e21_V_per_m2": -0.07, "asymmetry": 0.0, "Vzz_axis": "along c", "isotope": "25Mg", "quadrupole_coupling_size_MHz": 0.341, "highest_NQR_line_MHz": 0.102}, "Mg2": {"Vzz_1e21_V_per_m2": -0.12, "asymmetry": 0.0, "Vzz_axis": "along c", "isotope": "25Mg", "quadrupole_coupling_size_MHz": 0.567, "highest_NQR_line_MHz": 0.17}, "Mg3": {"Vzz_1e21_V_per_m2": -0.09, "asymmetry": 0.96, "Vzz_axis": "at 22° to its shortest bond (to Mg)", "isotope": "25Mg", "quadrupole_coupling_size_MHz": 0.421, "highest_NQR_line_MHz": 0.112}, "Mg4": {"Vzz_1e21_V_per_m2": -0.12, "asymmetry": 0.42, "Vzz_axis": "at right angles to c", "isotope": "25Mg", "quadrupole_coupling_size_MHz": 0.563, "highest_NQR_line_MHz": 0.164}}}, "ground_state": {"method": "r²SCAN", "program": "dft", "energy_above_hull_meV_per_atom": 7, "magnetic_order": "none"}, "notes_on_the_results": {"notes": ["In 10²¹ V/m², Vzz comes out as under 0.005 in size at Ca1 and +0.03 (asymmetry 0.00) at Ca3. That isn't given as a value, since it changes much with the k-points.", "At Mg1, a coarser mesh of k-points changes the gradient by 48%.", "At Mg2, a coarser mesh of k-points changes the gradient by 20%.", "At Mg3, a coarser mesh of k-points changes the gradient by 34%.", "At Mg4, a coarser mesh of k-points changes the gradient by 22%.", "At Sr and Ca2, a coarser mesh of k-points may change the gradient by up to a quarter, or by 0.04 × 10²¹ V/m² where it is small.", "Where the asymmetry is near 1, Vzz's sign and axis say little."]}, "run_times": {"this_property": ["r²SCAN single point with electric field gradients (12 atoms, 500 k-points): 13 s on 16 vCPUs (AMD EPYC).", "r²SCAN single point with electric field gradients (12 atoms, 256 k-points): 29 s on 4 vCPUs (AMD EPYC).", "Together these used 5.4 vCPU-minutes."]}}